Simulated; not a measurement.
{"series": "Single H atoms in oxygen vacancies in amorphous In–Ga–Zn oxides with In:Ga = 1:3", "what_changes": "Zn's share of the cations, and the rate of cooling where the members' names differ in it", "about": "These values are gathered from the members' own records, and the series may have further members that aren't given here. A pair of members is compared in the methods that have both. The methods disagree on it if two put it in opposite orders, each by more than any stated margin, and it's otherwise too close to tell if one is within that margin. Signs are counted likewise. A percentage is null where the mean size is within the margin. Agreement between methods doesn't show that they're right.", "quantities": [{"quantity": "the share of sites that aren't at charge +1 with the Fermi level at the conduction edge, before any hop, in %", "methods_and_checks": ["Plane-wave PAW DFT, in periodic amorphous cells of about 72 metal atoms that a learned potential quenched and r²SCAN relaxed. r²SCAN found the structures, and the hybrids are single points there. DD-PBE0 has 1/ε∞ of exact exchange, and HISS is a double range-separated hybrid. \"HSE06, relaxed\" is no single point, but has each structure converged again in HSE06. At each charge DFT relaxed starting structures about the site, and for a full shell that stayed there a learned potential proposed more. The lowest form at the site was taken, which needn't be the lowest in the cell. Where hops were searched, it then settled, step by step, into any lower minimum that it reaches with its electrons kept, either over less than 0.2 eV or, if that minimum is no hop away, by a way no higher than its lowest hop. Values are for the settled form unless they say otherwise. Only forms with the H on metal were searched, and a hydroxyl beside trapped electrons may lie lower. Further electrons count as the defect's if a metal within 4.2 Å of the H has a good share of them, so their trap may be a new bond beside it. Some starts at −1 moved metals or an O by 1 to 3 Å to make room for one, and how fast such a form arises is unknown. The learned potential followed up only the first round of those starts, and only where that gave a new or lower form. A formation energy has the Fermi level at the conduction edge, counts O from ½O₂ and H from ½H₂ at rest, and has Kumagai and Oba's correction for a charge's images. A level (q/q′) is the Fermi level at which those charges tie. Levels are counted from the same method's conduction edge in the perfect cell, with its atoms at rest, so a negative one is in the gap and a positive one in the band. A site that traps nothing in r²SCAN counts as a donor in the hybrids too, in which no search was made. From each method's conduction edge, 29 levels lay on average 0.57 eV higher in r²SCAN than in the RPA with G₀W₀'s edge, and 0.40 higher in HSE06 (19 and 14% of G₀W₀'s gap). DD-PBE0's and HISS's differed from the RPA's by 2 and 5% of it (root mean squares), though their gaps are 17% wider. In a larger sample r²SCAN's offset from the RPA was about 60% greater in Ga₂O₃ than in In-rich films, and HSE06's 35% (from seven and eight levels), so both probably understate a fall in levels with Ga. Shallow forms may ionise in a larger cell, and are commonest in films with little Ga. We found no measured thermodynamic level or formation energy of this defect in an amorphous film, so those and their trends with composition are unchecked. In crystalline ZnO, r²SCAN makes H on an O site a shallow donor, as is observed. Five of hydrogen's harmonic wavenumbers in crystalline ZnO and In₂O₃ were 5.3% from measured ones in r²SCAN (root mean square, with the stretches' anharmonicity taken out), which just misses our bar of 5%. This defect's two were 8% low and 5% high. HSE06's gap of amorphous InGaZnO₄ is 21% under measured ones, and DD-PBE0's and HISS's are 8 to 9% over."], "members": [{"member": "In:Ga:Zn = 1:3:2, cooled at 10 K/ps", "note": "Of 24 sites.", "r²SCAN": 0.0, "HSE06": 17.0, "DD-PBE0": 75.0, "HISS": 58.0}, {"member": "In:Ga:Zn = 1:3:6, cooled at 10 K/ps", "note": "Of 24 sites.", "r²SCAN": 0.0, "HSE06": 0.0, "DD-PBE0": 46.0, "HISS": 25.0}], "agreement": {"margin": 14.0, "all methods": {"on_each_member's_sign": {"agree": 0, "disagree": 0, "too_close_to_tell": 2}, "on_each_pair's_order": {"agree": 0, "disagree": 0, "too_close_to_tell": 1}}, "HSE06 against r²SCAN": {"on_each_member's_sign": {"agree": 0, "disagree": 0, "too_close_to_tell": 2}, "on_each_pair's_order": {"agree": 0, "disagree": 0, "too_close_to_tell": 1}, "mean_difference": 8.5, "mean_absolute_difference_as_percent_of_the_mean_size": null, "mean_absolute_difference_in_changes_between_members_as_percent_of_their_mean_size": null}, "DD-PBE0 against r²SCAN": {"on_each_member's_sign": {"agree": 0, "disagree": 0, "too_close_to_tell": 2}, "on_each_pair's_order": {"agree": 0, "disagree": 0, "too_close_to_tell": 1}, "mean_difference": 60.5, "mean_absolute_difference_as_percent_of_the_mean_size": null, "mean_absolute_difference_in_changes_between_members_as_percent_of_their_mean_size": null}, "HISS against r²SCAN": {"on_each_member's_sign": {"agree": 0, "disagree": 0, "too_close_to_tell": 2}, "on_each_pair's_order": {"agree": 0, "disagree": 0, "too_close_to_tell": 1}, "mean_difference": 41.5, "mean_absolute_difference_as_percent_of_the_mean_size": null, "mean_absolute_difference_in_changes_between_members_as_percent_of_their_mean_size": null}}}, {"quantity": "the mean over sites of the level (+1/−1) from the conduction edge, in eV", "methods_and_checks": ["Plane-wave PAW DFT, in periodic amorphous cells of about 72 metal atoms that a learned potential quenched and r²SCAN relaxed. r²SCAN found the structures, and the hybrids are single points there. DD-PBE0 has 1/ε∞ of exact exchange, and HISS is a double range-separated hybrid. \"HSE06, relaxed\" is no single point, but has each structure converged again in HSE06. At each charge DFT relaxed starting structures about the site, and for a full shell that stayed there a learned potential proposed more. The lowest form at the site was taken, which needn't be the lowest in the cell. Where hops were searched, it then settled, step by step, into any lower minimum that it reaches with its electrons kept, either over less than 0.2 eV or, if that minimum is no hop away, by a way no higher than its lowest hop. Values are for the settled form unless they say otherwise. Only forms with the H on metal were searched, and a hydroxyl beside trapped electrons may lie lower. Further electrons count as the defect's if a metal within 4.2 Å of the H has a good share of them, so their trap may be a new bond beside it. Some starts at −1 moved metals or an O by 1 to 3 Å to make room for one, and how fast such a form arises is unknown. The learned potential followed up only the first round of those starts, and only where that gave a new or lower form. A formation energy has the Fermi level at the conduction edge, counts O from ½O₂ and H from ½H₂ at rest, and has Kumagai and Oba's correction for a charge's images. A level (q/q′) is the Fermi level at which those charges tie. Levels are counted from the same method's conduction edge in the perfect cell, with its atoms at rest, so a negative one is in the gap and a positive one in the band. A site that has no such form, as one that traps nothing, has no value. Two sites of a cell that give the same values, as where they lead to one form, count once. The methods share their sites, so they can agree on a difference that is only the sites' scatter, and the margin is only about one standard error of a difference. From each method's conduction edge, 29 levels lay on average 0.57 eV higher in r²SCAN than in the RPA with G₀W₀'s edge, and 0.40 higher in HSE06 (19 and 14% of G₀W₀'s gap). DD-PBE0's and HISS's differed from the RPA's by 2 and 5% of it (root mean squares), though their gaps are 17% wider. In a larger sample r²SCAN's offset from the RPA was about 60% greater in Ga₂O₃ than in In-rich films, and HSE06's 35% (from seven and eight levels), so both probably understate a fall in levels with Ga. Shallow forms may ionise in a larger cell, and are commonest in films with little Ga. We found no measured thermodynamic level or formation energy of this defect in an amorphous film, so those and their trends with composition are unchecked. In crystalline ZnO, r²SCAN makes H on an O site a shallow donor, as is observed. Five of hydrogen's harmonic wavenumbers in crystalline ZnO and In₂O₃ were 5.3% from measured ones in r²SCAN (root mean square, with the stretches' anharmonicity taken out), which just misses our bar of 5%. This defect's two were 8% low and 5% high. HSE06's gap of amorphous InGaZnO₄ is 21% under measured ones, and DD-PBE0's and HISS's are 8 to 9% over."], "members": [{"member": "In:Ga:Zn = 1:3:2, cooled at 10 K/ps", "note": "Over 23 of 24 sites, with a standard error of about 0.06. At 1 of the film's sites the form at charge −1 lies over 1 eV above another trap that its search found, and such sites raise the mean. At 4 of those 23 sites it rests on a form that is shallow in r²SCAN, with a filled level over the conduction edge or within 0.3 eV of it, and half or more of such forms ionised in a larger cell.", "r²SCAN": 0.5, "HSE06": 0.26, "DD-PBE0": -0.2, "HISS": -0.06, "HSE06, relaxed": 0.23}, {"member": "In:Ga:Zn = 1:3:6, cooled at 10 K/ps", "note": "Over 24 of 24 sites, with a standard error of about 0.04. At 7 of those 24 sites it rests on a form that is shallow in r²SCAN, with a filled level over the conduction edge or within 0.3 eV of it, and half or more of such forms ionised in a larger cell.", "r²SCAN": 0.67, "HSE06": 0.44, "DD-PBE0": 0.01, "HISS": 0.17, "HSE06, relaxed": 0.41}], "agreement": {"margin": 0.08, "all methods": {"on_each_member's_sign": {"agree": 0, "disagree": 1, "too_close_to_tell": 1}, "on_each_pair's_order": {"agree": 1, "disagree": 0}}, "HSE06 against r²SCAN": {"on_each_member's_sign": {"agree": 2, "disagree": 0}, "on_each_pair's_order": {"agree": 1, "disagree": 0}, "mean_difference": -0.235, "mean_absolute_difference_as_percent_of_the_mean_size": 40.2, "mean_absolute_difference_in_changes_between_members_as_percent_of_their_mean_size": 5.9}, "DD-PBE0 against r²SCAN": {"on_each_member's_sign": {"agree": 0, "disagree": 1, "too_close_to_tell": 1}, "on_each_pair's_order": {"agree": 1, "disagree": 0}, "mean_difference": -0.68, "mean_absolute_difference_as_percent_of_the_mean_size": 116.2, "mean_absolute_difference_in_changes_between_members_as_percent_of_their_mean_size": 23.5}, "HISS against r²SCAN": {"on_each_member's_sign": {"agree": 1, "disagree": 0, "too_close_to_tell": 1}, "on_each_pair's_order": {"agree": 1, "disagree": 0}, "mean_difference": -0.53, "mean_absolute_difference_as_percent_of_the_mean_size": 90.6, "mean_absolute_difference_in_changes_between_members_as_percent_of_their_mean_size": 35.3}, "HSE06, relaxed against r²SCAN": {"on_each_member's_sign": {"agree": 2, "disagree": 0}, "on_each_pair's_order": {"agree": 1, "disagree": 0}, "mean_difference": -0.265, "mean_absolute_difference_as_percent_of_the_mean_size": 45.3, "mean_absolute_difference_in_changes_between_members_as_percent_of_their_mean_size": 5.9}}}, {"quantity": "the mean over sites of the level (+1/−1) from the conduction edge once each charge has made the most downhill of its lowest few hops, if any, in eV", "methods_and_checks": ["Plane-wave PAW DFT, in periodic amorphous cells of about 72 metal atoms that a learned potential quenched and r²SCAN relaxed. r²SCAN found the structures, and the hybrids are single points there. DD-PBE0 has 1/ε∞ of exact exchange, and HISS is a double range-separated hybrid. \"HSE06, relaxed\" is no single point, but has each structure converged again in HSE06. At each charge DFT relaxed starting structures about the site, and for a full shell that stayed there a learned potential proposed more. The lowest form at the site was taken, which needn't be the lowest in the cell. Where hops were searched, it then settled, step by step, into any lower minimum that it reaches with its electrons kept, either over less than 0.2 eV or, if that minimum is no hop away, by a way no higher than its lowest hop. Values are for the settled form unless they say otherwise. Only forms with the H on metal were searched, and a hydroxyl beside trapped electrons may lie lower. Further electrons count as the defect's if a metal within 4.2 Å of the H has a good share of them, so their trap may be a new bond beside it. Some starts at −1 moved metals or an O by 1 to 3 Å to make room for one, and how fast such a form arises is unknown. The learned potential followed up only the first round of those starts, and only where that gave a new or lower form. A formation energy has the Fermi level at the conduction edge, counts O from ½O₂ and H from ½H₂ at rest, and has Kumagai and Oba's correction for a charge's images. A level (q/q′) is the Fermi level at which those charges tie. Levels are counted from the same method's conduction edge in the perfect cell, with its atoms at rest, so a negative one is in the gap and a positive one in the band. A site that has no such form, as one that traps nothing, has no value. Two sites of a cell that give the same values, as where they lead to one form, count once. The methods share their sites, so they can agree on a difference that is only the sites' scatter, and the margin is only about one standard error of a difference. From each method's conduction edge, 29 levels lay on average 0.57 eV higher in r²SCAN than in the RPA with G₀W₀'s edge, and 0.40 higher in HSE06 (19 and 14% of G₀W₀'s gap). DD-PBE0's and HISS's differed from the RPA's by 2 and 5% of it (root mean squares), though their gaps are 17% wider. In a larger sample r²SCAN's offset from the RPA was about 60% greater in Ga₂O₃ than in In-rich films, and HSE06's 35% (from seven and eight levels), so both probably understate a fall in levels with Ga. Shallow forms may ionise in a larger cell, and are commonest in films with little Ga. We found no measured thermodynamic level or formation energy of this defect in an amorphous film, so those and their trends with composition are unchecked. In crystalline ZnO, r²SCAN makes H on an O site a shallow donor, as is observed. Five of hydrogen's harmonic wavenumbers in crystalline ZnO and In₂O₃ were 5.3% from measured ones in r²SCAN (root mean square, with the stretches' anharmonicity taken out), which just misses our bar of 5%. This defect's two were 8% low and 5% high. HSE06's gap of amorphous InGaZnO₄ is 21% under measured ones, and DD-PBE0's and HISS's are 8 to 9% over."], "members": [{"member": "In:Ga:Zn = 1:3:2, cooled at 10 K/ps", "note": "Over 23 of 24 sites, with a standard error of about 0.05. At 1 of the film's sites the form at charge −1 lies over 1 eV above another trap that its search found, and such sites raise the mean. At 4 of those 23 sites it rests on a form that is shallow in r²SCAN, with a filled level over the conduction edge or within 0.3 eV of it, and half or more of such forms ionised in a larger cell.", "r²SCAN": 0.62, "HSE06": 0.4, "DD-PBE0": -0.07, "HISS": 0.06, "HSE06, relaxed": 0.36}, {"member": "In:Ga:Zn = 1:3:6, cooled at 10 K/ps", "note": "Over 23 of 24 sites, with a standard error of about 0.03. At 6 of those 23 sites it rests on a form that is shallow in r²SCAN, with a filled level over the conduction edge or within 0.3 eV of it, and half or more of such forms ionised in a larger cell.", "r²SCAN": 0.72, "HSE06": 0.51, "DD-PBE0": 0.07, "HISS": 0.21, "HSE06, relaxed": 0.48}], "agreement": {"margin": 0.07, "all methods": {"on_each_member's_sign": {"agree": 0, "disagree": 0, "too_close_to_tell": 2}, "on_each_pair's_order": {"agree": 1, "disagree": 0}}, "HSE06 against r²SCAN": {"on_each_member's_sign": {"agree": 2, "disagree": 0}, "on_each_pair's_order": {"agree": 1, "disagree": 0}, "mean_difference": -0.215, "mean_absolute_difference_as_percent_of_the_mean_size": 32.1, "mean_absolute_difference_in_changes_between_members_as_percent_of_their_mean_size": 10.0}, "DD-PBE0 against r²SCAN": {"on_each_member's_sign": {"agree": 0, "disagree": 0, "too_close_to_tell": 2}, "on_each_pair's_order": {"agree": 1, "disagree": 0}, "mean_difference": -0.67, "mean_absolute_difference_as_percent_of_the_mean_size": 100.0, "mean_absolute_difference_in_changes_between_members_as_percent_of_their_mean_size": 40.0}, "HISS against r²SCAN": {"on_each_member's_sign": {"agree": 1, "disagree": 0, "too_close_to_tell": 1}, "on_each_pair's_order": {"agree": 1, "disagree": 0}, "mean_difference": -0.535, "mean_absolute_difference_as_percent_of_the_mean_size": 79.9, "mean_absolute_difference_in_changes_between_members_as_percent_of_their_mean_size": 50.0}, "HSE06, relaxed against r²SCAN": {"on_each_member's_sign": {"agree": 2, "disagree": 0}, "on_each_pair's_order": {"agree": 1, "disagree": 0}, "mean_difference": -0.25, "mean_absolute_difference_as_percent_of_the_mean_size": 37.3, "mean_absolute_difference_in_changes_between_members_as_percent_of_their_mean_size": 20.0}}}, {"quantity": "the mean over sites of the formation energy at charge +1, in eV", "methods_and_checks": ["Plane-wave PAW DFT, in periodic amorphous cells of about 72 metal atoms that a learned potential quenched and r²SCAN relaxed. r²SCAN found the structures, and the hybrids are single points there. DD-PBE0 has 1/ε∞ of exact exchange, and HISS is a double range-separated hybrid. \"HSE06, relaxed\" is no single point, but has each structure converged again in HSE06. At each charge DFT relaxed starting structures about the site, and for a full shell that stayed there a learned potential proposed more. The lowest form at the site was taken, which needn't be the lowest in the cell. Where hops were searched, it then settled, step by step, into any lower minimum that it reaches with its electrons kept, either over less than 0.2 eV or, if that minimum is no hop away, by a way no higher than its lowest hop. Values are for the settled form unless they say otherwise. Only forms with the H on metal were searched, and a hydroxyl beside trapped electrons may lie lower. Further electrons count as the defect's if a metal within 4.2 Å of the H has a good share of them, so their trap may be a new bond beside it. Some starts at −1 moved metals or an O by 1 to 3 Å to make room for one, and how fast such a form arises is unknown. The learned potential followed up only the first round of those starts, and only where that gave a new or lower form. A formation energy has the Fermi level at the conduction edge, counts O from ½O₂ and H from ½H₂ at rest, and has Kumagai and Oba's correction for a charge's images. A level (q/q′) is the Fermi level at which those charges tie. Levels are counted from the same method's conduction edge in the perfect cell, with its atoms at rest, so a negative one is in the gap and a positive one in the band. A site that has no such form, as one that traps nothing, has no value. Two sites of a cell that give the same values, as where they lead to one form, count once. The methods share their sites, so they can agree on a difference that is only the sites' scatter, and the margin is only about one standard error of a difference. From each method's conduction edge, 29 levels lay on average 0.57 eV higher in r²SCAN than in the RPA with G₀W₀'s edge, and 0.40 higher in HSE06 (19 and 14% of G₀W₀'s gap). DD-PBE0's and HISS's differed from the RPA's by 2 and 5% of it (root mean squares), though their gaps are 17% wider. In a larger sample r²SCAN's offset from the RPA was about 60% greater in Ga₂O₃ than in In-rich films, and HSE06's 35% (from seven and eight levels), so both probably understate a fall in levels with Ga. Shallow forms may ionise in a larger cell, and are commonest in films with little Ga. We found no measured thermodynamic level or formation energy of this defect in an amorphous film, so those and their trends with composition are unchecked. In crystalline ZnO, r²SCAN makes H on an O site a shallow donor, as is observed. Five of hydrogen's harmonic wavenumbers in crystalline ZnO and In₂O₃ were 5.3% from measured ones in r²SCAN (root mean square, with the stretches' anharmonicity taken out), which just misses our bar of 5%. This defect's two were 8% low and 5% high. HSE06's gap of amorphous InGaZnO₄ is 21% under measured ones, and DD-PBE0's and HISS's are 8 to 9% over."], "members": [{"member": "In:Ga:Zn = 1:3:2, cooled at 10 K/ps", "note": "Over 24 of 24 sites, with a standard error of about 0.10.", "r²SCAN": 3.63, "HSE06": 3.76, "DD-PBE0": 4.29, "HISS": 4.44, "HSE06, relaxed": 3.79}, {"member": "In:Ga:Zn = 1:3:6, cooled at 10 K/ps", "note": "Over 24 of 24 sites, with a standard error of about 0.07.", "r²SCAN": 3.29, "HSE06": 3.39, "DD-PBE0": 3.87, "HISS": 3.98, "HSE06, relaxed": 3.41}], "agreement": {"margin": 0.14, "all methods": {"on_each_member's_sign": {"agree": 2, "disagree": 0}, "on_each_pair's_order": {"agree": 1, "disagree": 0}}, "HSE06 against r²SCAN": {"on_each_member's_sign": {"agree": 2, "disagree": 0}, "on_each_pair's_order": {"agree": 1, "disagree": 0}, "mean_difference": 0.115, "mean_absolute_difference_as_percent_of_the_mean_size": 3.3, "mean_absolute_difference_in_changes_between_members_as_percent_of_their_mean_size": 8.8}, "DD-PBE0 against r²SCAN": {"on_each_member's_sign": {"agree": 2, "disagree": 0}, "on_each_pair's_order": {"agree": 1, "disagree": 0}, "mean_difference": 0.62, "mean_absolute_difference_as_percent_of_the_mean_size": 17.9, "mean_absolute_difference_in_changes_between_members_as_percent_of_their_mean_size": 23.5}, "HISS against r²SCAN": {"on_each_member's_sign": {"agree": 2, "disagree": 0}, "on_each_pair's_order": {"agree": 1, "disagree": 0}, "mean_difference": 0.75, "mean_absolute_difference_as_percent_of_the_mean_size": 21.7, "mean_absolute_difference_in_changes_between_members_as_percent_of_their_mean_size": 35.3}, "HSE06, relaxed against r²SCAN": {"on_each_member's_sign": {"agree": 2, "disagree": 0}, "on_each_pair's_order": {"agree": 1, "disagree": 0}, "mean_difference": 0.14, "mean_absolute_difference_as_percent_of_the_mean_size": 4.0, "mean_absolute_difference_in_changes_between_members_as_percent_of_their_mean_size": 11.8}}}, {"quantity": "the mean over sites of the formation energy at charge −1, in eV", "methods_and_checks": ["Plane-wave PAW DFT, in periodic amorphous cells of about 72 metal atoms that a learned potential quenched and r²SCAN relaxed. r²SCAN found the structures, and the hybrids are single points there. DD-PBE0 has 1/ε∞ of exact exchange, and HISS is a double range-separated hybrid. \"HSE06, relaxed\" is no single point, but has each structure converged again in HSE06. At each charge DFT relaxed starting structures about the site, and for a full shell that stayed there a learned potential proposed more. The lowest form at the site was taken, which needn't be the lowest in the cell. Where hops were searched, it then settled, step by step, into any lower minimum that it reaches with its electrons kept, either over less than 0.2 eV or, if that minimum is no hop away, by a way no higher than its lowest hop. Values are for the settled form unless they say otherwise. Only forms with the H on metal were searched, and a hydroxyl beside trapped electrons may lie lower. Further electrons count as the defect's if a metal within 4.2 Å of the H has a good share of them, so their trap may be a new bond beside it. Some starts at −1 moved metals or an O by 1 to 3 Å to make room for one, and how fast such a form arises is unknown. The learned potential followed up only the first round of those starts, and only where that gave a new or lower form. A formation energy has the Fermi level at the conduction edge, counts O from ½O₂ and H from ½H₂ at rest, and has Kumagai and Oba's correction for a charge's images. A level (q/q′) is the Fermi level at which those charges tie. Levels are counted from the same method's conduction edge in the perfect cell, with its atoms at rest, so a negative one is in the gap and a positive one in the band. A site that has no such form, as one that traps nothing, has no value. Two sites of a cell that give the same values, as where they lead to one form, count once. The methods share their sites, so they can agree on a difference that is only the sites' scatter, and the margin is only about one standard error of a difference. From each method's conduction edge, 29 levels lay on average 0.57 eV higher in r²SCAN than in the RPA with G₀W₀'s edge, and 0.40 higher in HSE06 (19 and 14% of G₀W₀'s gap). DD-PBE0's and HISS's differed from the RPA's by 2 and 5% of it (root mean squares), though their gaps are 17% wider. In a larger sample r²SCAN's offset from the RPA was about 60% greater in Ga₂O₃ than in In-rich films, and HSE06's 35% (from seven and eight levels), so both probably understate a fall in levels with Ga. Shallow forms may ionise in a larger cell, and are commonest in films with little Ga. We found no measured thermodynamic level or formation energy of this defect in an amorphous film, so those and their trends with composition are unchecked. In crystalline ZnO, r²SCAN makes H on an O site a shallow donor, as is observed. Five of hydrogen's harmonic wavenumbers in crystalline ZnO and In₂O₃ were 5.3% from measured ones in r²SCAN (root mean square, with the stretches' anharmonicity taken out), which just misses our bar of 5%. This defect's two were 8% low and 5% high. HSE06's gap of amorphous InGaZnO₄ is 21% under measured ones, and DD-PBE0's and HISS's are 8 to 9% over."], "members": [{"member": "In:Ga:Zn = 1:3:2, cooled at 10 K/ps", "note": "Over 23 of 24 sites, with a standard error of about 0.09. At 1 of the film's sites the form at charge −1 lies over 1 eV above another trap that its search found, and such sites raise the mean. At 4 of those 23 sites it rests on a form that is shallow in r²SCAN, with a filled level over the conduction edge or within 0.3 eV of it, and half or more of such forms ionised in a larger cell.", "r²SCAN": 4.65, "HSE06": 4.29, "DD-PBE0": 3.89, "HISS": 4.33, "HSE06, relaxed": 4.25}, {"member": "In:Ga:Zn = 1:3:6, cooled at 10 K/ps", "note": "Over 24 of 24 sites, with a standard error of about 0.06. At 7 of those 24 sites it rests on a form that is shallow in r²SCAN, with a filled level over the conduction edge or within 0.3 eV of it, and half or more of such forms ionised in a larger cell.", "r²SCAN": 4.62, "HSE06": 4.28, "DD-PBE0": 3.9, "HISS": 4.31, "HSE06, relaxed": 4.24}], "agreement": {"margin": 0.13, "all methods": {"on_each_member's_sign": {"agree": 2, "disagree": 0}, "on_each_pair's_order": {"agree": 0, "disagree": 0, "too_close_to_tell": 1}}, "HSE06 against r²SCAN": {"on_each_member's_sign": {"agree": 2, "disagree": 0}, "on_each_pair's_order": {"agree": 0, "disagree": 0, "too_close_to_tell": 1}, "mean_difference": -0.35, "mean_absolute_difference_as_percent_of_the_mean_size": 7.6, "mean_absolute_difference_in_changes_between_members_as_percent_of_their_mean_size": null}, "DD-PBE0 against r²SCAN": {"on_each_member's_sign": {"agree": 2, "disagree": 0}, "on_each_pair's_order": {"agree": 0, "disagree": 0, "too_close_to_tell": 1}, "mean_difference": -0.74, "mean_absolute_difference_as_percent_of_the_mean_size": 16.0, "mean_absolute_difference_in_changes_between_members_as_percent_of_their_mean_size": null}, "HISS against r²SCAN": {"on_each_member's_sign": {"agree": 2, "disagree": 0}, "on_each_pair's_order": {"agree": 0, "disagree": 0, "too_close_to_tell": 1}, "mean_difference": -0.315, "mean_absolute_difference_as_percent_of_the_mean_size": 6.8, "mean_absolute_difference_in_changes_between_members_as_percent_of_their_mean_size": null}, "HSE06, relaxed against r²SCAN": {"on_each_member's_sign": {"agree": 2, "disagree": 0}, "on_each_pair's_order": {"agree": 0, "disagree": 0, "too_close_to_tell": 1}, "mean_difference": -0.39, "mean_absolute_difference_as_percent_of_the_mean_size": 8.4, "mean_absolute_difference_in_changes_between_members_as_percent_of_their_mean_size": null}}}, {"quantity": "the mean over sites of the trapped electrons' Kohn–Sham level, where it's the highest filled one, at charge −1, from the conduction edge, in eV", "methods_and_checks": ["Plane-wave PAW DFT, in periodic amorphous cells of about 72 metal atoms that a learned potential quenched and r²SCAN relaxed. r²SCAN found the structures, and the hybrids are single points there. DD-PBE0 has 1/ε∞ of exact exchange, and HISS is a double range-separated hybrid. \"HSE06, relaxed\" is no single point, but has each structure converged again in HSE06. At each charge DFT relaxed starting structures about the site, and for a full shell that stayed there a learned potential proposed more. The lowest form at the site was taken, which needn't be the lowest in the cell. Where hops were searched, it then settled, step by step, into any lower minimum that it reaches with its electrons kept, either over less than 0.2 eV or, if that minimum is no hop away, by a way no higher than its lowest hop. Values are for the settled form unless they say otherwise. Only forms with the H on metal were searched, and a hydroxyl beside trapped electrons may lie lower. Further electrons count as the defect's if a metal within 4.2 Å of the H has a good share of them, so their trap may be a new bond beside it. Some starts at −1 moved metals or an O by 1 to 3 Å to make room for one, and how fast such a form arises is unknown. The learned potential followed up only the first round of those starts, and only where that gave a new or lower form. A formation energy has the Fermi level at the conduction edge, counts O from ½O₂ and H from ½H₂ at rest, and has Kumagai and Oba's correction for a charge's images. A level (q/q′) is the Fermi level at which those charges tie. Levels are counted from the same method's conduction edge in the perfect cell, with its atoms at rest, so a negative one is in the gap and a positive one in the band. A site that has no such form, as one that traps nothing, has no value. Two sites of a cell that give the same values, as where they lead to one form, count once. The methods share their sites, so they can agree on a difference that is only the sites' scatter, and the margin is only about one standard error of a difference. From each method's conduction edge, 29 levels lay on average 0.57 eV higher in r²SCAN than in the RPA with G₀W₀'s edge, and 0.40 higher in HSE06 (19 and 14% of G₀W₀'s gap). DD-PBE0's and HISS's differed from the RPA's by 2 and 5% of it (root mean squares), though their gaps are 17% wider. In a larger sample r²SCAN's offset from the RPA was about 60% greater in Ga₂O₃ than in In-rich films, and HSE06's 35% (from seven and eight levels), so both probably understate a fall in levels with Ga. Shallow forms may ionise in a larger cell, and are commonest in films with little Ga. We found no measured thermodynamic level or formation energy of this defect in an amorphous film, so those and their trends with composition are unchecked. In crystalline ZnO, r²SCAN makes H on an O site a shallow donor, as is observed. Five of hydrogen's harmonic wavenumbers in crystalline ZnO and In₂O₃ were 5.3% from measured ones in r²SCAN (root mean square, with the stretches' anharmonicity taken out), which just misses our bar of 5%. This defect's two were 8% low and 5% high. HSE06's gap of amorphous InGaZnO₄ is 21% under measured ones, and DD-PBE0's and HISS's are 8 to 9% over."], "members": [{"member": "In:Ga:Zn = 1:3:2, cooled at 10 K/ps", "note": "Over 22 of 24 sites, with a standard error of about 0.09. It leaves out any site whose level is buried in the valence band in one of these methods, and so may be too shallow. At 4 of those 22 sites it rests on a form that is shallow in r²SCAN, with a filled level over the conduction edge or within 0.3 eV of it, and half or more of such forms ionised in a larger cell.", "r²SCAN": -0.72, "HSE06": -1.42, "DD-PBE0": -2.43, "HISS": -2.01, "HSE06, relaxed": -1.47}, {"member": "In:Ga:Zn = 1:3:6, cooled at 10 K/ps", "note": "Over 23 of 24 sites, with a standard error of about 0.10. It leaves out any site whose level is buried in the valence band in one of these methods, and so may be too shallow. At 7 of those 23 sites it rests on a form that is shallow in r²SCAN, with a filled level over the conduction edge or within 0.3 eV of it, and half or more of such forms ionised in a larger cell.", "r²SCAN": -0.5, "HSE06": -1.2, "DD-PBE0": -2.16, "HISS": -1.76, "HSE06, relaxed": -1.22}], "agreement": {"margin": 0.14, "all methods": {"on_each_member's_sign": {"agree": 2, "disagree": 0}, "on_each_pair's_order": {"agree": 1, "disagree": 0}}, "HSE06 against r²SCAN": {"on_each_member's_sign": {"agree": 2, "disagree": 0}, "on_each_pair's_order": {"agree": 1, "disagree": 0}, "mean_difference": -0.7, "mean_absolute_difference_as_percent_of_the_mean_size": 114.8, "mean_absolute_difference_in_changes_between_members_as_percent_of_their_mean_size": 0.0}, "DD-PBE0 against r²SCAN": {"on_each_member's_sign": {"agree": 2, "disagree": 0}, "on_each_pair's_order": {"agree": 1, "disagree": 0}, "mean_difference": -1.69, "mean_absolute_difference_as_percent_of_the_mean_size": 276.2, "mean_absolute_difference_in_changes_between_members_as_percent_of_their_mean_size": 22.7}, "HISS against r²SCAN": {"on_each_member's_sign": {"agree": 2, "disagree": 0}, "on_each_pair's_order": {"agree": 1, "disagree": 0}, "mean_difference": -1.27, "mean_absolute_difference_as_percent_of_the_mean_size": 209.0, "mean_absolute_difference_in_changes_between_members_as_percent_of_their_mean_size": 13.6}, "HSE06, relaxed against r²SCAN": {"on_each_member's_sign": {"agree": 2, "disagree": 0}, "on_each_pair's_order": {"agree": 1, "disagree": 0}, "mean_difference": -0.735, "mean_absolute_difference_as_percent_of_the_mean_size": 120.5, "mean_absolute_difference_in_changes_between_members_as_percent_of_their_mean_size": 13.6}}}, {"quantity": "the mean over sites of the energy of filling the same site's vacancy from H₂, from charge 0 to +1, for each H and with electrons at the conduction edge, in eV", "methods_and_checks": ["Plane-wave PAW DFT, in periodic amorphous cells of about 72 metal atoms that a learned potential quenched and r²SCAN relaxed. r²SCAN found the structures, and the hybrids are single points there. DD-PBE0 has 1/ε∞ of exact exchange, and HISS is a double range-separated hybrid. \"HSE06, relaxed\" is no single point, but has each structure converged again in HSE06. At each charge DFT relaxed starting structures about the site, and for a full shell that stayed there a learned potential proposed more. The lowest form at the site was taken, which needn't be the lowest in the cell. Where hops were searched, it then settled, step by step, into any lower minimum that it reaches with its electrons kept, either over less than 0.2 eV or, if that minimum is no hop away, by a way no higher than its lowest hop. Values are for the settled form unless they say otherwise. Only forms with the H on metal were searched, and a hydroxyl beside trapped electrons may lie lower. Further electrons count as the defect's if a metal within 4.2 Å of the H has a good share of them, so their trap may be a new bond beside it. Some starts at −1 moved metals or an O by 1 to 3 Å to make room for one, and how fast such a form arises is unknown. The learned potential followed up only the first round of those starts, and only where that gave a new or lower form. A formation energy has the Fermi level at the conduction edge, counts O from ½O₂ and H from ½H₂ at rest, and has Kumagai and Oba's correction for a charge's images. A level (q/q′) is the Fermi level at which those charges tie. Levels are counted from the same method's conduction edge in the perfect cell, with its atoms at rest, so a negative one is in the gap and a positive one in the band. A site that has no such form, as one that traps nothing, has no value. Two sites of a cell that give the same values, as where they lead to one form, count once. The methods share their sites, so they can agree on a difference that is only the sites' scatter, and the margin is only about one standard error of a difference. From each method's conduction edge, 29 levels lay on average 0.57 eV higher in r²SCAN than in the RPA with G₀W₀'s edge, and 0.40 higher in HSE06 (19 and 14% of G₀W₀'s gap). DD-PBE0's and HISS's differed from the RPA's by 2 and 5% of it (root mean squares), though their gaps are 17% wider. In a larger sample r²SCAN's offset from the RPA was about 60% greater in Ga₂O₃ than in In-rich films, and HSE06's 35% (from seven and eight levels), so both probably understate a fall in levels with Ga. Shallow forms may ionise in a larger cell, and are commonest in films with little Ga. We found no measured thermodynamic level or formation energy of this defect in an amorphous film, so those and their trends with composition are unchecked. In crystalline ZnO, r²SCAN makes H on an O site a shallow donor, as is observed. Five of hydrogen's harmonic wavenumbers in crystalline ZnO and In₂O₃ were 5.3% from measured ones in r²SCAN (root mean square, with the stretches' anharmonicity taken out), which just misses our bar of 5%. This defect's two were 8% low and 5% high. HSE06's gap of amorphous InGaZnO₄ is 21% under measured ones, and DD-PBE0's and HISS's are 8 to 9% over."], "members": [{"member": "In:Ga:Zn = 1:3:2, cooled at 10 K/ps", "note": "Over 21 of 24 sites, with a standard error of about 0.11.", "r²SCAN": -0.3, "HSE06": 0.0, "DD-PBE0": 0.43, "HISS": 0.25, "HSE06, relaxed": 0.03}, {"member": "In:Ga:Zn = 1:3:6, cooled at 10 K/ps", "note": "Over 22 of 24 sites, with a standard error of about 0.06.", "r²SCAN": -0.55, "HSE06": -0.29, "DD-PBE0": 0.1, "HISS": -0.15, "HSE06, relaxed": -0.26}], "agreement": {"margin": 0.15, "all methods": {"on_each_member's_sign": {"agree": 0, "disagree": 1, "too_close_to_tell": 1}, "on_each_pair's_order": {"agree": 1, "disagree": 0}}, "HSE06 against r²SCAN": {"on_each_member's_sign": {"agree": 1, "disagree": 0, "too_close_to_tell": 1}, "on_each_pair's_order": {"agree": 1, "disagree": 0}, "mean_difference": 0.28, "mean_absolute_difference_as_percent_of_the_mean_size": 65.9, "mean_absolute_difference_in_changes_between_members_as_percent_of_their_mean_size": 16.0}, "DD-PBE0 against r²SCAN": {"on_each_member's_sign": {"agree": 0, "disagree": 1, "too_close_to_tell": 1}, "on_each_pair's_order": {"agree": 1, "disagree": 0}, "mean_difference": 0.69, "mean_absolute_difference_as_percent_of_the_mean_size": 162.4, "mean_absolute_difference_in_changes_between_members_as_percent_of_their_mean_size": 32.0}, "HISS against r²SCAN": {"on_each_member's_sign": {"agree": 0, "disagree": 1, "too_close_to_tell": 1}, "on_each_pair's_order": {"agree": 1, "disagree": 0}, "mean_difference": 0.475, "mean_absolute_difference_as_percent_of_the_mean_size": 111.8, "mean_absolute_difference_in_changes_between_members_as_percent_of_their_mean_size": 60.0}, "HSE06, relaxed against r²SCAN": {"on_each_member's_sign": {"agree": 1, "disagree": 0, "too_close_to_tell": 1}, "on_each_pair's_order": {"agree": 1, "disagree": 0}, "mean_difference": 0.31, "mean_absolute_difference_as_percent_of_the_mean_size": 72.9, "mean_absolute_difference_in_changes_between_members_as_percent_of_their_mean_size": 16.0}}}, {"quantity": "the mean over sites of the energy of filling the same site's vacancy from H₂, from charge +2 to +1, for each H and with electrons at the conduction edge, in eV", "methods_and_checks": ["Plane-wave PAW DFT, in periodic amorphous cells of about 72 metal atoms that a learned potential quenched and r²SCAN relaxed. r²SCAN found the structures, and the hybrids are single points there. DD-PBE0 has 1/ε∞ of exact exchange, and HISS is a double range-separated hybrid. \"HSE06, relaxed\" is no single point, but has each structure converged again in HSE06. At each charge DFT relaxed starting structures about the site, and for a full shell that stayed there a learned potential proposed more. The lowest form at the site was taken, which needn't be the lowest in the cell. Where hops were searched, it then settled, step by step, into any lower minimum that it reaches with its electrons kept, either over less than 0.2 eV or, if that minimum is no hop away, by a way no higher than its lowest hop. Values are for the settled form unless they say otherwise. Only forms with the H on metal were searched, and a hydroxyl beside trapped electrons may lie lower. Further electrons count as the defect's if a metal within 4.2 Å of the H has a good share of them, so their trap may be a new bond beside it. Some starts at −1 moved metals or an O by 1 to 3 Å to make room for one, and how fast such a form arises is unknown. The learned potential followed up only the first round of those starts, and only where that gave a new or lower form. A formation energy has the Fermi level at the conduction edge, counts O from ½O₂ and H from ½H₂ at rest, and has Kumagai and Oba's correction for a charge's images. A level (q/q′) is the Fermi level at which those charges tie. Levels are counted from the same method's conduction edge in the perfect cell, with its atoms at rest, so a negative one is in the gap and a positive one in the band. A site that has no such form, as one that traps nothing, has no value. Two sites of a cell that give the same values, as where they lead to one form, count once. The methods share their sites, so they can agree on a difference that is only the sites' scatter, and the margin is only about one standard error of a difference. From each method's conduction edge, 29 levels lay on average 0.57 eV higher in r²SCAN than in the RPA with G₀W₀'s edge, and 0.40 higher in HSE06 (19 and 14% of G₀W₀'s gap). DD-PBE0's and HISS's differed from the RPA's by 2 and 5% of it (root mean squares), though their gaps are 17% wider. In a larger sample r²SCAN's offset from the RPA was about 60% greater in Ga₂O₃ than in In-rich films, and HSE06's 35% (from seven and eight levels), so both probably understate a fall in levels with Ga. Shallow forms may ionise in a larger cell, and are commonest in films with little Ga. We found no measured thermodynamic level or formation energy of this defect in an amorphous film, so those and their trends with composition are unchecked. In crystalline ZnO, r²SCAN makes H on an O site a shallow donor, as is observed. Five of hydrogen's harmonic wavenumbers in crystalline ZnO and In₂O₃ were 5.3% from measured ones in r²SCAN (root mean square, with the stretches' anharmonicity taken out), which just misses our bar of 5%. This defect's two were 8% low and 5% high. HSE06's gap of amorphous InGaZnO₄ is 21% under measured ones, and DD-PBE0's and HISS's are 8 to 9% over."], "members": [{"member": "In:Ga:Zn = 1:3:2, cooled at 10 K/ps", "note": "Over 21 of 24 sites, with a standard error of about 0.14.", "r²SCAN": -0.56, "HSE06": -0.79, "DD-PBE0": -1.29, "HISS": -1.26, "HSE06, relaxed": -0.81}, {"member": "In:Ga:Zn = 1:3:6, cooled at 10 K/ps", "note": "Over 20 of 24 sites, with a standard error of about 0.11.", "r²SCAN": -0.42, "HSE06": -0.65, "DD-PBE0": -1.12, "HISS": -1.06, "HSE06, relaxed": -0.67}], "agreement": {"margin": 0.19, "all methods": {"on_each_member's_sign": {"agree": 2, "disagree": 0}, "on_each_pair's_order": {"agree": 0, "disagree": 0, "too_close_to_tell": 1}}, "HSE06 against r²SCAN": {"on_each_member's_sign": {"agree": 2, "disagree": 0}, "on_each_pair's_order": {"agree": 0, "disagree": 0, "too_close_to_tell": 1}, "mean_difference": -0.23, "mean_absolute_difference_as_percent_of_the_mean_size": 46.9, "mean_absolute_difference_in_changes_between_members_as_percent_of_their_mean_size": null}, "DD-PBE0 against r²SCAN": {"on_each_member's_sign": {"agree": 2, "disagree": 0}, "on_each_pair's_order": {"agree": 0, "disagree": 0, "too_close_to_tell": 1}, "mean_difference": -0.715, "mean_absolute_difference_as_percent_of_the_mean_size": 145.9, "mean_absolute_difference_in_changes_between_members_as_percent_of_their_mean_size": null}, "HISS against r²SCAN": {"on_each_member's_sign": {"agree": 2, "disagree": 0}, "on_each_pair's_order": {"agree": 0, "disagree": 0, "too_close_to_tell": 1}, "mean_difference": -0.67, "mean_absolute_difference_as_percent_of_the_mean_size": 136.7, "mean_absolute_difference_in_changes_between_members_as_percent_of_their_mean_size": null}, "HSE06, relaxed against r²SCAN": {"on_each_member's_sign": {"agree": 2, "disagree": 0}, "on_each_pair's_order": {"agree": 0, "disagree": 0, "too_close_to_tell": 1}, "mean_difference": -0.25, "mean_absolute_difference_as_percent_of_the_mean_size": 51.0, "mean_absolute_difference_in_changes_between_members_as_percent_of_their_mean_size": null}}}, {"quantity": "the mean over sites of the barrier of the lowest hop found at charge +1 (H moves among the metals), in eV", "methods_and_checks": ["Plane-wave PAW DFT, in periodic amorphous cells of about 72 metal atoms that a learned potential quenched and r²SCAN relaxed. r²SCAN found the structures, and the hybrids are single points there. DD-PBE0 has 1/ε∞ of exact exchange, and HISS is a double range-separated hybrid. \"HSE06, relaxed\" is no single point, but has each structure converged again in HSE06. At each charge DFT relaxed starting structures about the site, and for a full shell that stayed there a learned potential proposed more. The lowest form at the site was taken, which needn't be the lowest in the cell. Where hops were searched, it then settled, step by step, into any lower minimum that it reaches with its electrons kept, either over less than 0.2 eV or, if that minimum is no hop away, by a way no higher than its lowest hop. Values are for the settled form unless they say otherwise. Only forms with the H on metal were searched, and a hydroxyl beside trapped electrons may lie lower. Further electrons count as the defect's if a metal within 4.2 Å of the H has a good share of them, so their trap may be a new bond beside it. Some starts at −1 moved metals or an O by 1 to 3 Å to make room for one, and how fast such a form arises is unknown. The learned potential followed up only the first round of those starts, and only where that gave a new or lower form. A hop moves an O or H by over 1.5 Å to another site, or changes what an H is bonded to. It keeps any trapped electrons at every minimum and saddle on its way, and in r²SCAN has a barrier back of at least 0.15 eV. Its barrier is r²SCAN's highest saddle over the start, with no zero-point energy or correction for images. Where it has several, those within 0.1 eV of that one were tested too, and some lower ones, as where its prefactor is large. Its rate adds the waiting time over any of them that lengthens the wait by a quarter or more in some method. An untested one may still be the slowest. A rate is along that one way, and counts no time in any minimum but the start. A hop's end may fall further. A single hop may be undone, so these aren't the activation energies of diffusion. A hop is a site's lowest of its sort in r²SCAN, even where the defect would sooner ionise. A site has no value where none of that sort was converged, and may have none where its search suggests a lower one, so those that have one needn't be typical. Nor has it one in a method in which the hop is shallow, with a filled level at its start or a counted saddle over the conduction edge or within 0.3 eV of it. Two sites of a cell that give the same values, as where they lead to one form, count once. The methods share their sites, so they can agree on a difference that is only the sites' scatter, and the margin is only about one standard error of a difference. Against the RPA at the same structures, 36 barriers of defects with H were on average 12% lower in r²SCAN, and 7 to 8% in HSE06 and DD-PBE0, while HISS's scattered by 12%. For 24 of bare vacancies, the root mean square difference was 5% in HSE06 and DD-PBE0, 10% in r²SCAN and 14% in HISS. Converged again in cells eight times as large, in r²SCAN at the lower cutoff, 61 barriers moved by 0.10 eV (root mean square; 12% of their mean), and most where the defect rearranges the film widely. Nine more had saddles whose filled level lay over r²SCAN's conduction edge or within 0.3 eV of it, and at least four of those ionised. Even with their electrons kept at the defect, the nine fell by 25% on average (17% in HSE06 at those structures), and two by over 75%. We found no measured barrier or rate that is known to be this defect's, so these values are unchecked. Models of films' anneals and transistors' drift that were built on like calculations have missed their tests against measurements."], "members": [{"member": "In:Ga:Zn = 1:3:2, cooled at 10 K/ps", "note": "Over 17 of 24 sites, with a standard error of about 0.21.", "r²SCAN": 1.66, "HSE06": 1.71, "DD-PBE0": 1.74, "HISS": 1.85, "HSE06, relaxed": 1.71}, {"member": "In:Ga:Zn = 1:3:6, cooled at 10 K/ps", "note": "Over 17 of 24 sites, with a standard error of about 0.14.", "r²SCAN": 1.44, "HSE06": 1.48, "DD-PBE0": 1.49, "HISS": 1.53, "HSE06, relaxed": 1.48}], "agreement": {"margin": 0.3, "all methods": {"on_each_member's_sign": {"agree": 2, "disagree": 0}, "on_each_pair's_order": {"agree": 0, "disagree": 0, "too_close_to_tell": 1}}, "HSE06 against r²SCAN": {"on_each_member's_sign": {"agree": 2, "disagree": 0}, "on_each_pair's_order": {"agree": 0, "disagree": 0, "too_close_to_tell": 1}, "mean_difference": 0.045, "mean_absolute_difference_as_percent_of_the_mean_size": 2.9, "mean_absolute_difference_in_changes_between_members_as_percent_of_their_mean_size": null}, "DD-PBE0 against r²SCAN": {"on_each_member's_sign": {"agree": 2, "disagree": 0}, "on_each_pair's_order": {"agree": 0, "disagree": 0, "too_close_to_tell": 1}, "mean_difference": 0.065, "mean_absolute_difference_as_percent_of_the_mean_size": 4.2, "mean_absolute_difference_in_changes_between_members_as_percent_of_their_mean_size": null}, "HISS against r²SCAN": {"on_each_member's_sign": {"agree": 2, "disagree": 0}, "on_each_pair's_order": {"agree": 0, "disagree": 0, "too_close_to_tell": 1}, "mean_difference": 0.14, "mean_absolute_difference_as_percent_of_the_mean_size": 9.0, "mean_absolute_difference_in_changes_between_members_as_percent_of_their_mean_size": null}, "HSE06, relaxed against r²SCAN": {"on_each_member's_sign": {"agree": 2, "disagree": 0}, "on_each_pair's_order": {"agree": 0, "disagree": 0, "too_close_to_tell": 1}, "mean_difference": 0.045, "mean_absolute_difference_as_percent_of_the_mean_size": 2.9, "mean_absolute_difference_in_changes_between_members_as_percent_of_their_mean_size": null}}}, {"quantity": "the mean over sites of log10 of the rate per second of the lowest hop found at charge +1 (H moves among the metals), at 400 °C", "methods_and_checks": ["Plane-wave PAW DFT, in periodic amorphous cells of about 72 metal atoms that a learned potential quenched and r²SCAN relaxed. r²SCAN found the structures, and the hybrids are single points there. DD-PBE0 has 1/ε∞ of exact exchange, and HISS is a double range-separated hybrid. \"HSE06, relaxed\" is no single point, but has each structure converged again in HSE06. At each charge DFT relaxed starting structures about the site, and for a full shell that stayed there a learned potential proposed more. The lowest form at the site was taken, which needn't be the lowest in the cell. Where hops were searched, it then settled, step by step, into any lower minimum that it reaches with its electrons kept, either over less than 0.2 eV or, if that minimum is no hop away, by a way no higher than its lowest hop. Values are for the settled form unless they say otherwise. Only forms with the H on metal were searched, and a hydroxyl beside trapped electrons may lie lower. Further electrons count as the defect's if a metal within 4.2 Å of the H has a good share of them, so their trap may be a new bond beside it. Some starts at −1 moved metals or an O by 1 to 3 Å to make room for one, and how fast such a form arises is unknown. The learned potential followed up only the first round of those starts, and only where that gave a new or lower form. A hop moves an O or H by over 1.5 Å to another site, or changes what an H is bonded to. It keeps any trapped electrons at every minimum and saddle on its way, and in r²SCAN has a barrier back of at least 0.15 eV. Its barrier is r²SCAN's highest saddle over the start, with no zero-point energy or correction for images. Where it has several, those within 0.1 eV of that one were tested too, and some lower ones, as where its prefactor is large. Its rate adds the waiting time over any of them that lengthens the wait by a quarter or more in some method. An untested one may still be the slowest. A rate is along that one way, and counts no time in any minimum but the start. A hop's end may fall further. A single hop may be undone, so these aren't the activation energies of diffusion. A hop is a site's lowest of its sort in r²SCAN, even where the defect would sooner ionise. A site has no value where none of that sort was converged, and may have none where its search suggests a lower one, so those that have one needn't be typical. Nor has it one in a method in which the hop is shallow, with a filled level at its start or a counted saddle over the conduction edge or within 0.3 eV of it. Rates are from harmonic transition-state theory with quantum modes and no thermal expansion, times Skodje and Truhlar's tunnelling factor for a parabolic barrier. A prefactor is one saddle's rate divided by exp(−barrier/kT), so it includes the zero-point energy, which the barrier leaves out. Every method's rate has r²SCAN's prefactor, in which any other mode within 15 cm⁻¹ of zero counts as 15. Two sites of a cell that give the same values, as where they lead to one form, count once. The methods share their sites, so they can agree on a difference that is only the sites' scatter, and the margin is only about one standard error of a difference. Against the RPA at the same structures, 36 barriers of defects with H were on average 12% lower in r²SCAN, and 7 to 8% in HSE06 and DD-PBE0, while HISS's scattered by 12%. For 24 of bare vacancies, the root mean square difference was 5% in HSE06 and DD-PBE0, 10% in r²SCAN and 14% in HISS. Converged again in cells eight times as large, in r²SCAN at the lower cutoff, 61 barriers moved by 0.10 eV (root mean square; 12% of their mean), and most where the defect rearranges the film widely. Nine more had saddles whose filled level lay over r²SCAN's conduction edge or within 0.3 eV of it, and at least four of those ionised. Even with their electrons kept at the defect, the nine fell by 25% on average (17% in HSE06 at those structures), and two by over 75%. We found no measured barrier or rate that is known to be this defect's, so these values are unchecked. Models of films' anneals and transistors' drift that were built on like calculations have missed their tests against measurements."], "members": [{"member": "In:Ga:Zn = 1:3:2, cooled at 10 K/ps", "note": "Over 17 of 24 sites, with a standard error of about 1.52.", "r²SCAN": 1.2, "HSE06": 0.9, "DD-PBE0": 0.7, "HISS": -0.1, "HSE06, relaxed": 0.9}, {"member": "In:Ga:Zn = 1:3:6, cooled at 10 K/ps", "note": "Over 17 of 24 sites, with a standard error of about 1.01.", "r²SCAN": 2.2, "HSE06": 1.9, "DD-PBE0": 1.9, "HISS": 1.5, "HSE06, relaxed": 1.9}], "agreement": {"margin": 2.15, "all methods": {"on_each_member's_sign": {"agree": 0, "disagree": 0, "too_close_to_tell": 2}, "on_each_pair's_order": {"agree": 0, "disagree": 0, "too_close_to_tell": 1}}, "HSE06 against r²SCAN": {"on_each_member's_sign": {"agree": 0, "disagree": 0, "too_close_to_tell": 2}, "on_each_pair's_order": {"agree": 0, "disagree": 0, "too_close_to_tell": 1}, "mean_difference": -0.3, "mean_absolute_difference_as_percent_of_the_mean_size": null, "mean_absolute_difference_in_changes_between_members_as_percent_of_their_mean_size": null}, "DD-PBE0 against r²SCAN": {"on_each_member's_sign": {"agree": 0, "disagree": 0, "too_close_to_tell": 2}, "on_each_pair's_order": {"agree": 0, "disagree": 0, "too_close_to_tell": 1}, "mean_difference": -0.4, "mean_absolute_difference_as_percent_of_the_mean_size": null, "mean_absolute_difference_in_changes_between_members_as_percent_of_their_mean_size": null}, "HISS against r²SCAN": {"on_each_member's_sign": {"agree": 0, "disagree": 0, "too_close_to_tell": 2}, "on_each_pair's_order": {"agree": 0, "disagree": 0, "too_close_to_tell": 1}, "mean_difference": -1.0, "mean_absolute_difference_as_percent_of_the_mean_size": null, "mean_absolute_difference_in_changes_between_members_as_percent_of_their_mean_size": null}, "HSE06, relaxed against r²SCAN": {"on_each_member's_sign": {"agree": 0, "disagree": 0, "too_close_to_tell": 2}, "on_each_pair's_order": {"agree": 0, "disagree": 0, "too_close_to_tell": 1}, "mean_difference": -0.3, "mean_absolute_difference_as_percent_of_the_mean_size": null, "mean_absolute_difference_in_changes_between_members_as_percent_of_their_mean_size": null}}}, {"quantity": "the mean over sites of the barrier of the lowest hop found at charge +1 (from H on metal to a hydroxyl), in eV", "methods_and_checks": ["Plane-wave PAW DFT, in periodic amorphous cells of about 72 metal atoms that a learned potential quenched and r²SCAN relaxed. r²SCAN found the structures, and the hybrids are single points there. DD-PBE0 has 1/ε∞ of exact exchange, and HISS is a double range-separated hybrid. \"HSE06, relaxed\" is no single point, but has each structure converged again in HSE06. At each charge DFT relaxed starting structures about the site, and for a full shell that stayed there a learned potential proposed more. The lowest form at the site was taken, which needn't be the lowest in the cell. Where hops were searched, it then settled, step by step, into any lower minimum that it reaches with its electrons kept, either over less than 0.2 eV or, if that minimum is no hop away, by a way no higher than its lowest hop. Values are for the settled form unless they say otherwise. Only forms with the H on metal were searched, and a hydroxyl beside trapped electrons may lie lower. Further electrons count as the defect's if a metal within 4.2 Å of the H has a good share of them, so their trap may be a new bond beside it. Some starts at −1 moved metals or an O by 1 to 3 Å to make room for one, and how fast such a form arises is unknown. The learned potential followed up only the first round of those starts, and only where that gave a new or lower form. A hop moves an O or H by over 1.5 Å to another site, or changes what an H is bonded to. It keeps any trapped electrons at every minimum and saddle on its way, and in r²SCAN has a barrier back of at least 0.15 eV. Its barrier is r²SCAN's highest saddle over the start, with no zero-point energy or correction for images. Where it has several, those within 0.1 eV of that one were tested too, and some lower ones, as where its prefactor is large. Its rate adds the waiting time over any of them that lengthens the wait by a quarter or more in some method. An untested one may still be the slowest. A rate is along that one way, and counts no time in any minimum but the start. A hop's end may fall further. A single hop may be undone, so these aren't the activation energies of diffusion. A hop is a site's lowest of its sort in r²SCAN, even where the defect would sooner ionise. A site has no value where none of that sort was converged, and may have none where its search suggests a lower one, so those that have one needn't be typical. Nor has it one in a method in which the hop is shallow, with a filled level at its start or a counted saddle over the conduction edge or within 0.3 eV of it. Two sites of a cell that give the same values, as where they lead to one form, count once. The methods share their sites, so they can agree on a difference that is only the sites' scatter, and the margin is only about one standard error of a difference. Against the RPA at the same structures, 36 barriers of defects with H were on average 12% lower in r²SCAN, and 7 to 8% in HSE06 and DD-PBE0, while HISS's scattered by 12%. For 24 of bare vacancies, the root mean square difference was 5% in HSE06 and DD-PBE0, 10% in r²SCAN and 14% in HISS. Converged again in cells eight times as large, in r²SCAN at the lower cutoff, 61 barriers moved by 0.10 eV (root mean square; 12% of their mean), and most where the defect rearranges the film widely. Nine more had saddles whose filled level lay over r²SCAN's conduction edge or within 0.3 eV of it, and at least four of those ionised. Even with their electrons kept at the defect, the nine fell by 25% on average (17% in HSE06 at those structures), and two by over 75%. We found no measured barrier or rate that is known to be this defect's, so these values are unchecked. Models of films' anneals and transistors' drift that were built on like calculations have missed their tests against measurements."], "members": [{"member": "In:Ga:Zn = 1:3:2, cooled at 10 K/ps", "note": "Over 22 of 24 sites, with a standard error of about 0.05.", "r²SCAN": 1.23, "HSE06": 1.28, "DD-PBE0": 1.34, "HISS": 1.5, "HSE06, relaxed": 1.28}, {"member": "In:Ga:Zn = 1:3:6, cooled at 10 K/ps", "note": "Over 24 of 24 sites, with a standard error of about 0.07.", "r²SCAN": 1.18, "HSE06": 1.26, "DD-PBE0": 1.32, "HISS": 1.51, "HSE06, relaxed": 1.26}], "agreement": {"margin": 0.09, "all methods": {"on_each_member's_sign": {"agree": 2, "disagree": 0}, "on_each_pair's_order": {"agree": 0, "disagree": 0, "too_close_to_tell": 1}}, "HSE06 against r²SCAN": {"on_each_member's_sign": {"agree": 2, "disagree": 0}, "on_each_pair's_order": {"agree": 0, "disagree": 0, "too_close_to_tell": 1}, "mean_difference": 0.065, "mean_absolute_difference_as_percent_of_the_mean_size": 5.4, "mean_absolute_difference_in_changes_between_members_as_percent_of_their_mean_size": null}, "DD-PBE0 against r²SCAN": {"on_each_member's_sign": {"agree": 2, "disagree": 0}, "on_each_pair's_order": {"agree": 0, "disagree": 0, "too_close_to_tell": 1}, "mean_difference": 0.125, "mean_absolute_difference_as_percent_of_the_mean_size": 10.4, "mean_absolute_difference_in_changes_between_members_as_percent_of_their_mean_size": null}, "HISS against r²SCAN": {"on_each_member's_sign": {"agree": 2, "disagree": 0}, "on_each_pair's_order": {"agree": 0, "disagree": 0, "too_close_to_tell": 1}, "mean_difference": 0.3, "mean_absolute_difference_as_percent_of_the_mean_size": 24.9, "mean_absolute_difference_in_changes_between_members_as_percent_of_their_mean_size": null}, "HSE06, relaxed against r²SCAN": {"on_each_member's_sign": {"agree": 2, "disagree": 0}, "on_each_pair's_order": {"agree": 0, "disagree": 0, "too_close_to_tell": 1}, "mean_difference": 0.065, "mean_absolute_difference_as_percent_of_the_mean_size": 5.4, "mean_absolute_difference_in_changes_between_members_as_percent_of_their_mean_size": null}}}, {"quantity": "the mean over sites of log10 of the rate per second of the lowest hop found at charge +1 (from H on metal to a hydroxyl), at 400 °C", "methods_and_checks": ["Plane-wave PAW DFT, in periodic amorphous cells of about 72 metal atoms that a learned potential quenched and r²SCAN relaxed. r²SCAN found the structures, and the hybrids are single points there. DD-PBE0 has 1/ε∞ of exact exchange, and HISS is a double range-separated hybrid. \"HSE06, relaxed\" is no single point, but has each structure converged again in HSE06. At each charge DFT relaxed starting structures about the site, and for a full shell that stayed there a learned potential proposed more. The lowest form at the site was taken, which needn't be the lowest in the cell. Where hops were searched, it then settled, step by step, into any lower minimum that it reaches with its electrons kept, either over less than 0.2 eV or, if that minimum is no hop away, by a way no higher than its lowest hop. Values are for the settled form unless they say otherwise. Only forms with the H on metal were searched, and a hydroxyl beside trapped electrons may lie lower. Further electrons count as the defect's if a metal within 4.2 Å of the H has a good share of them, so their trap may be a new bond beside it. Some starts at −1 moved metals or an O by 1 to 3 Å to make room for one, and how fast such a form arises is unknown. The learned potential followed up only the first round of those starts, and only where that gave a new or lower form. A hop moves an O or H by over 1.5 Å to another site, or changes what an H is bonded to. It keeps any trapped electrons at every minimum and saddle on its way, and in r²SCAN has a barrier back of at least 0.15 eV. Its barrier is r²SCAN's highest saddle over the start, with no zero-point energy or correction for images. Where it has several, those within 0.1 eV of that one were tested too, and some lower ones, as where its prefactor is large. Its rate adds the waiting time over any of them that lengthens the wait by a quarter or more in some method. An untested one may still be the slowest. A rate is along that one way, and counts no time in any minimum but the start. A hop's end may fall further. A single hop may be undone, so these aren't the activation energies of diffusion. A hop is a site's lowest of its sort in r²SCAN, even where the defect would sooner ionise. A site has no value where none of that sort was converged, and may have none where its search suggests a lower one, so those that have one needn't be typical. Nor has it one in a method in which the hop is shallow, with a filled level at its start or a counted saddle over the conduction edge or within 0.3 eV of it. Rates are from harmonic transition-state theory with quantum modes and no thermal expansion, times Skodje and Truhlar's tunnelling factor for a parabolic barrier. A prefactor is one saddle's rate divided by exp(−barrier/kT), so it includes the zero-point energy, which the barrier leaves out. Every method's rate has r²SCAN's prefactor, in which any other mode within 15 cm⁻¹ of zero counts as 15. Two sites of a cell that give the same values, as where they lead to one form, count once. The methods share their sites, so they can agree on a difference that is only the sites' scatter, and the margin is only about one standard error of a difference. Against the RPA at the same structures, 36 barriers of defects with H were on average 12% lower in r²SCAN, and 7 to 8% in HSE06 and DD-PBE0, while HISS's scattered by 12%. For 24 of bare vacancies, the root mean square difference was 5% in HSE06 and DD-PBE0, 10% in r²SCAN and 14% in HISS. Converged again in cells eight times as large, in r²SCAN at the lower cutoff, 61 barriers moved by 0.10 eV (root mean square; 12% of their mean), and most where the defect rearranges the film widely. Nine more had saddles whose filled level lay over r²SCAN's conduction edge or within 0.3 eV of it, and at least four of those ionised. Even with their electrons kept at the defect, the nine fell by 25% on average (17% in HSE06 at those structures), and two by over 75%. We found no measured barrier or rate that is known to be this defect's, so these values are unchecked. Models of films' anneals and transistors' drift that were built on like calculations have missed their tests against measurements."], "members": [{"member": "In:Ga:Zn = 1:3:2, cooled at 10 K/ps", "note": "Over 22 of 24 sites, with a standard error of about 0.35.", "r²SCAN": 4.9, "HSE06": 4.5, "DD-PBE0": 4.0, "HISS": 2.8, "HSE06, relaxed": 4.5}, {"member": "In:Ga:Zn = 1:3:6, cooled at 10 K/ps", "note": "Over 23 of 24 sites, with a standard error of about 0.49.", "r²SCAN": 4.9, "HSE06": 4.2, "DD-PBE0": 3.8, "HISS": 2.4, "HSE06, relaxed": 4.2}], "agreement": {"margin": 0.69, "all methods": {"on_each_member's_sign": {"agree": 2, "disagree": 0}, "on_each_pair's_order": {"agree": 0, "disagree": 0, "too_close_to_tell": 1}}, "HSE06 against r²SCAN": {"on_each_member's_sign": {"agree": 2, "disagree": 0}, "on_each_pair's_order": {"agree": 0, "disagree": 0, "too_close_to_tell": 1}, "mean_difference": -0.55, "mean_absolute_difference_as_percent_of_the_mean_size": 11.2, "mean_absolute_difference_in_changes_between_members_as_percent_of_their_mean_size": null}, "DD-PBE0 against r²SCAN": {"on_each_member's_sign": {"agree": 2, "disagree": 0}, "on_each_pair's_order": {"agree": 0, "disagree": 0, "too_close_to_tell": 1}, "mean_difference": -1.0, "mean_absolute_difference_as_percent_of_the_mean_size": 20.4, "mean_absolute_difference_in_changes_between_members_as_percent_of_their_mean_size": null}, "HISS against r²SCAN": {"on_each_member's_sign": {"agree": 2, "disagree": 0}, "on_each_pair's_order": {"agree": 0, "disagree": 0, "too_close_to_tell": 1}, "mean_difference": -2.3, "mean_absolute_difference_as_percent_of_the_mean_size": 46.9, "mean_absolute_difference_in_changes_between_members_as_percent_of_their_mean_size": null}, "HSE06, relaxed against r²SCAN": {"on_each_member's_sign": {"agree": 2, "disagree": 0}, "on_each_pair's_order": {"agree": 0, "disagree": 0, "too_close_to_tell": 1}, "mean_difference": -0.55, "mean_absolute_difference_as_percent_of_the_mean_size": 11.2, "mean_absolute_difference_in_changes_between_members_as_percent_of_their_mean_size": null}}}]}